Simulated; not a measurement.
{"formula": "PtCuGa", "space_group": "P3m1", "property": "relaxed structure and formation energy", "method": {"name": "r²SCAN", "program": "our DFT code", "known_error": "On alloys and other crystals with few anions or none in our tests, it missed measured formation enthalpies by 0.05 eV per atom and volumes by 1.5% on average. Its competing phases and elements may have used any of our builds. Put on one zero, their energies agreed within 0.13 meV per atom in nine of ten, but about one magnetic run in fifty ended in another state."}, "notes": ["The values with spin–orbit coupling rest on a further run, with no atom moved. All the others leave it out. In our tests on six compounds, our DFT code and VASP differed by 0.01 eV per atom on average in the coupling's effect on the formation energy.", "The hull is built from a list of measured and predicted phases of these elements, in the same method. Most of those were relaxed by a learned potential and then loosely by DFT, which in a few left the potential's cell as it was.", "In our tests the cohesive energies of 22 transition metals missed by 0.4 eV per atom on average, and a compound carries its elements' errors in proportion.", "The states at the Fermi level are averaged over about 0.1 eV.", "The formation energy is relative to fcc Pt, fcc Cu and α-Ga.", "Our list of phases has no other structure of this formula, so none was compared."], "values": {"formation_energy_eV_per_atom": -0.37, "energy_above_hull_meV_per_atom": 102, "cohesive_energy_eV_per_atom": 4.51, "band_gap_eV": 0.0, "states_at_fermi_level_per_eV_per_atom": 0.26, "unenhanced_sommerfeld_coefficient_mJ_per_K2_per_mol_of_atoms": 0.6, "density_g_per_cm3": 13.11, "volume_Å3_per_atom": 13.86, "magnetic_order": "none", "formation_energy_with_spin_orbit_eV_per_atom": -0.35, "band_gap_with_spin_orbit_eV": 0.0, "states_at_fermi_level_with_spin_orbit_per_eV_per_atom": 0.26, "dimensions_of_bonding": 3, "is_polar": true, "nearest_neighbours_Å": {"Cu–Ga": 2.49, "Pt–Ga": 2.54}, "neighbours": {"Pt": "3 Ga at 2.54 Å, 6 Cu (3 at 2.72 and 3 at 2.83 Å) and 2 Pt at 2.78 Å", "Cu": "3 Ga at 2.49 Å, 6 Pt (3 at 2.72 and 3 at 2.83 Å) and 2 Cu at 2.78 Å", "Ga": "3 Cu at 2.49 Å, 3 Pt at 2.54 Å and 2 Ga at 2.78 Å"}, "lowest_mixture_of_other_formulas": [{"formula": "PtGa", "space_group": "P6_3/mmc", "share_of_atoms": 0.667, "formation_energy_eV_per_atom": -0.708, "structure_is_from": "Alexandria"}, {"formula": "Cu", "share_of_atoms": 0.333}], "energy_above_that_mixture_meV_per_atom": 102}, "structure": {"cell": {"a": 4.156, "c": 2.78}, "sites": [["Pt", "1a", 0, 0, 0], ["Cu", "1b", "1/3", "2/3", 0.4575], ["Ga", "1c", "2/3", "1/3", 0.6966]], "relaxed_in": "r²SCAN", "before_relaxation": {"source": "a calculated one from the Alexandria database", "space_group": "P3m1", "cell": {"a": 4.21, "c": 2.81}, "sites": [["Pt", "1a", 0, 0, 0], ["Cu", "1b", "1/3", "2/3", 0.4597], ["Ga", "1c", "2/3", "1/3", 0.7131]]}}, "notes_on_the_results": {"notes": ["DFT reaches this structure both by itself and after a learned potential has taken the relaxation's first steps. No distortion of lower symmetry was looked for, except any that an order of spins or orbitals brings, so the crystal may be unstable against one.", "No lower state came from starting with parallel spins."]}, "run_times": {"relaxation_and_ground_state": ["The learned potential PET-MAD, first guess at the structure, which DFT may not use (3 atoms): 18 s on 4 vCPUs (AMD EPYC).", "Our DFT code, r²SCAN single point, 5 runs (3 atoms): from 11 s (243 k-points, spin-polarised) to 18 s (975 k-points, spin-polarised, light settings) on 4 vCPUs (Intel Xeon), summing to 67 s.", "Our DFT code, r²SCAN relaxation, 2 runs (3 atoms): 17 s (480 k-points, 6 steps) and 31 s (1,125 k-points, 8 steps) on 4 vCPUs (Intel Xeon).", "Our DFT code, r²SCAN relaxation (3 atoms, 5,832 k-points, 6 steps): 31 s on 16 vCPUs (Intel Xeon).", "Our DFT code, r²SCAN single point with band energies (3 atoms, 1,125 k-points, bands at 580 k-points): 25 s on 4 vCPUs (Intel Xeon).", "Our DFT code, r²SCAN single point with density of states (3 atoms, 4,032 k-points): 32 s on 4 vCPUs (Intel Xeon).", "Our DFT code, r²SCAN+SOC single point with density of states (3 atoms, 4,032 k-points): 47 s on 16 vCPUs (Intel Xeon).", "Together these used 33 vCPU-minutes."]}}